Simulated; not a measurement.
{"formula": "AgBiF4", "space_group": "P4/mmm", "property": "point defect", "of": {"defect": "interstitial H"}, "method": {"name": "r²SCAN supercell at one k-point, searched from several starting structures in PBEsol, relaxed in VASP, given its energies by single points in our DFT code, corrected for its size, and set against HSE06's band edges", "program": "VASP 6.6.1 for the supercells' structures, with our DFT code for their energies, our DFT code for the band edges and the permittivity, and pydefect 0.10.1 for the correction", "known_error": "Hydrogen's levels were 0.07 eV from measured ones on average in eight semiconductors, though in wide gaps it came out deep where a shallow state is also seen; formation energies were 0.5 eV off for Schottky and Frenkel pairs, nearly all in halides, and a like calculation of neutral oxygen vacancies was 0.8 eV off. All those tests but the oxygen vacancies' had VASP's energies for the supercells, and not our DFT code's. The cells weren't relaxed again in our DFT code, which would usually change the energies only slightly."}, "notes": ["Charges from +1 to −1 were calculated, in a supercell of 48 atoms whose images lie 9.8 Å apart. There, at one mean-value k-point, away from Γ, VASP relaxed ten defect structures with PBEsol, and then, with r²SCAN, the best at each charge that the defect held. A relaxation stops, often at its first step in the second functional, once it is predicted to gain under 4 meV more in the first or 8 meV in the second, and that gain is counted. One that runs out of steps may have up to 50 meV left. The size correction (after Kumagai and Oba) uses a static permittivity of 9 to 75 by axis.", "Only its likeliest places were calculated, so a lower one may have been missed. Only the nearest neighbours are listed, so longer bonds may be left out. In such a compound of Bi, HSE06's gap may be too wide as well as too narrow, and the levels' depths err with it. The edges' error also passes into the formation energies of charged states, and of those with a shallow or localised carrier.", "The remaining notes are on the crystal's structure and ground state.", "r²SCAN puts Cu's and Ag's filled d levels too high, so such a compound's gap is typically 1 to 2 eV too narrow, and can close.", "With spin–orbit coupling a gap in r²SCAN is usually too narrow, so it needn't be nearer the real one than the gap without."], "values": {"host_band_gap_eV": 3.81, "stable_charges": [1, -1], "transition_levels": [{"charges": "+1/-1", "above_valence_band_eV": 3.04, "below_conduction_band_eV": 0.77}], "formation_energy_with_fermi_level_at_valence_band_top_eV": {"+1": -0.66, "-1": 5.42}, "formation_energy_with_fermi_level_in_mid_gap_eV": 1.25, "growth_for_these_energies": {"favours_the_defect": "most", "chemical_potentials_from_elements_at_0_K_eV": {"H": -1.45}, "in_equilibrium_with": ["the phases into which the crystal would decompose, in its place", "solid AgF from our own calculations", "solid Ag₅F₄ from our own calculations", "solid AgHF₂ (structure by analogy)"]}}, "structure": {"cell": {"a": 3.957, "c": 5.816}, "sites": [["Ag", "1a", 0, 0, 0], ["Bi", "1d", 0.5, 0.5, 0.5], ["F", "4i", 0, 0.5, 0.2734]], "relaxed_in": "r²SCAN", "starting_structure": "a calculated one, made by putting other elements into a structure from the Materials Project or the Crystallography Open Database and relaxing it with the learned potential PET-OMat"}, "ground_state": {"method": "r²SCAN", "program": "our DFT code", "energy_above_hull_meV_per_atom": 19, "magnetic_order": "none"}, "notes_on_the_results": {"notes": ["Aligned by the mean electrostatic potential, HSE06's valence-band top lies 1.08 eV below r²SCAN's, and its conduction-band bottom 0.45 eV above r²SCAN's, whose gap is 2.28 eV with the supercell's settings. These values leave out spin–orbit coupling, which narrows the ground state's gap by 0.49 eV. Unless it is said below, a deep level stays put while those edges move, so its depth changes by that edge's shift.", "The formation energies and levels are from single points in our DFT code with r²SCAN, at the same k-point, on the structures that VASP relaxed: the perfect cell's and the defect's at charges of +1, 0 and −1. The elements' energies are our DFT code's too, as the chemical potentials are. The structures, the spins and the orbitals that decide which states count are VASP's. So are r²SCAN's own gap and band edges above.", "The level (+1/−1) takes more than one electron at once (negative U), and there the charge 0 lies 0.77 eV higher by a hydrogen-like estimate.", "At a charge of +1, it has 2 F at 1.11 to 1.16 Å. At a charge of −1, it has 1 Bi at 1.89 Å.", "These energies put the crystal 19 meV per atom above its competing phases of other formulas, which is within the functional's error, so it is taken as level with them, which narrows the chemical potentials' range or fixes them. From H₂ gas at 1000 K and 1 bar, whatever else that would form, H⁺ costs −1.39 eV with the Fermi level at the valence-band top.", "F₂ and H₂ are taken as no richer than at 1000 K and 1 bar, and all else is at 0 K. Steam and hydrogen's other gaseous compounds are counted only as solids at 0 K, so in a crystal that hydrogen reduces easily the true formation energy is higher. With the Fermi level less than 0.66 eV above the valence-band top its energy is below zero, so it would form until it had pushed the Fermi level back."]}, "run_times": {"this_property": ["Our DFT code, r²SCAN single point, 6 runs: from 4 s (6 atoms, 96 k-points) to 38 s (48 atoms, 1 k-point) on 4 vCPUs, summing to 94 s.", "Our DFT code, HSE06 single point with band energies (6 atoms, 108 k-points, bands at 2 k-points): 16 s on 16 vCPUs (Intel Xeon).", "Our DFT code, r²SCAN single point with band energies (6 atoms, 216 k-points, bands at 4 k-points): 4 s on 4 vCPUs (AMD EPYC).", "Our DFT code, r²SCAN DFPT Γ-point phonons, permittivity and Born charges with their ground state (6 atoms, 150 k-points, further k-points of its own for the field's response): 51 s on 4 vCPUs (Intel Xeon).", "pydefect, finite-size charge corrections, 10 runs: 2 to 4 s each on 4 vCPUs (Intel Xeon), summing to 28 s.", "Its runs, timed or not, include those on the perfect crystal, and any on an element, but not those behind its hull of competing phases."]}}